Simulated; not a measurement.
{"formula": "EuDy2S4", "space_group": "Pnma", "property": "effective masses", "method": {"name": "r²SCAN without spin–orbit coupling or phonons, as the bare bands' conductivity masses, averaged over each edge's carriers at 300 K", "program": "Our DFT code and BoltzTraP2 26.3.1", "known_error": "We have no test on magnets or on bands as narrow as its holes', whose masses depend strongly on the functional, and whose real carriers often hop as small polarons."}, "notes": ["A carrier's mass is the harmonic mean over directions.", "The distance to the next band is the least at one k-point, among the states within 0.1 eV of the edge.", "Spin–orbit coupling on its heavy atoms can change the masses markedly.", "Real 4f levels, which are left out, can lie within the gap, and then take the place of a band edge.", "The moments are held in their order, which a real crystal may have lost at 300 K. Another order, even of nearly the same energy, can halve or double a heavy mass.", "Values are capped at 50 mₑ. A heavier mass is only rough, and the interpolation's noise can make it far too light.", "r²SCAN puts europium's filled 4f states too high, so the holes here may be theirs where a real crystal's aren't.", "The remaining notes are on the crystal's structure and ground state.", "Dy is calculated as trivalent, with its 4f electrons held in the core, so their moment and levels are left out. Its PAW file is pslibrary's, regenerated with an added f projector that was set by agreement with VASP.", "r²SCAN can make the volume of a compound of divalent Eu 5% too small.", "r²SCAN puts europium's filled 4f states too high, so the real gap may be much wider than r²SCAN's.", "r²SCAN can choose the wrong magnetic order, or give one to a crystal that really has none."], "caution": "Some of these results are doubtful; see the notes after them.", "structure": {"cell": {"a": 11.885, "b": 3.965, "c": 14.248}, "sites": [["Eu", "4c", 0.2432, 0.25, 0.1617], ["Dy", "4c", 0.0693, 0.25, 0.3896], ["Dy", "4c", 0.0813, 0.25, 0.8994], ["S", "4c", 0.0869, 0.25, 0.5797], ["S", "4c", 0.2919, 0.25, 0.8212], ["S", "4c", 0.3673, 0.25, 0.5281], ["S", "4c", 0.478, 0.25, 0.2843]], "relaxed_in": "r²SCAN", "starting_structure": "a calculated one from the Materials Project"}, "values": {"electron_mass_mₑ": 0.65, "electron_masses_by_direction_mₑ": {"along b": 0.38, "along c": 0.75, "along a": 1.6}, "electron_density_of_states_mass_mₑ": 0.76, "effective_density_of_conduction_states_at_300_K_per_cm3": 1.7e+19, "conduction_bottom_at": "Γ", "distance_to_the_next_conduction_band_of_its_spin_eV": 0.25, "hole_mass_mₑ": "over 50", "hole_masses_by_direction_mₑ": {"along b": "over 50", "along c": "over 50", "along a": "over 50"}, "hole_density_of_states_mass_mₑ": 42, "effective_density_of_valence_states_at_300_K_per_cm3": 6.8e+21, "valence_top_at": "Γ", "distance_to_the_next_valence_band_of_its_spin_eV": 0.0}, "ground_state": {"method": "r²SCAN", "program": "our DFT code", "energy_above_hull_meV_per_atom": 0, "magnetic_order_without_the_4f_moments_of_Dy": "antiferromagnetic", "kind_of_order_is_decided_in_this_method": false}, "notes_on_the_results": {"notes": ["Holes, whose edge lies at Γ: 100 mₑ along b, 1600 along c and 3200 along a, with a harmonic mean of 280. Their density-of-states mass, with all bands and valleys, is 42.0 mₑ. Two bands of one spin meet at the edge.", "The gap of these bands, 0.18 eV, is well under HSE06's, 1.64, so their edges may be other states than the real ones, or have other shapes.", "The remaining notes are on the crystal's structure and ground state.", "Learned potentials relaxed some other structures of this formula and put them higher, and DFT didn't calculate them, so one may still be lower.", "The magnetic order is undecided, since the lowest states are too close to rank with confidence."]}, "run_times": {"this_property": ["Our DFT code, r²SCAN single point with band energies, 6 runs (28 atoms, 56 k-points, spin-polarised): from 87 s (bands at 28 k-points) to 5.5 min (bands at 320 k-points) on 16 vCPUs (AMD EPYC), summing to 21 min.", "BoltzTraP2, band interpolation and Boltzmann transport (28 atoms, 32 bands, 313 irreducible k-points): 19 s on 4 vCPUs (Intel Xeon).", "Together these used 5.5 vCPU-hours."]}}